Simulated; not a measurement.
{"material": "amorphous Ta₇₇Y₂₃ oxide", "nominal_atomic_percent": {"O": 69.42, "Ta": 23.55, "Y": 7.03}, "how_its_cells_were_made": "The learned potential PET-MAD-S 1.6 cooled 6 melts of about 98 atoms (starting temperature 4200 to 4400 K) at 93 to 98 K/ps, with its pressure corrected to DFT's, to 45% of their starting temperature, and then to 300 K in a few ps. VASP, in r²SCAN+rVV10 without spin, then relaxed each glass's atoms and volume at 0 K. Springs kept the hot anions from pairing. So fast a quench leaves more disorder than a real glass has, and the composition may really crystallise or unmix.", "cell": "Number 1 of 6. One cell's values scatter about the glass's.", "atoms_in_the_cell": {"O": 68, "Ta": 23, "Y": 7}, "structure": {"method": "A learned potential's quench, last relaxed in r²SCAN+rVV10 by our DFT code.", "cubic_cell_side_angstrom": 10.729, "positions_angstrom": {"O": [[2.29, 3.3, 2.14], [10.62, 3.72, 9.58], [8.17, 9.64, 6.13], [0.58, 1.23, 1.87], [4.97, 2.29, 2.48], [10.05, 7.44, 7.46], [4.2, 9.27, 3.83], [4.2, 10.07, 1.04], [10.4, 5.04, 6.64], [5.72, 4.63, 1.37], [6.27, 7.39, 0.93], [2.38, 10.43, 5.87], [8.24, 4.28, 7.88], [7.91, 4.01, 10.56], [4.87, 5.55, 6.06], [4.87, 7.56, 8.88], [9.88, 6.07, 9.48], [4.98, 1.57, 8.69], [5.37, 4.64, 9.25], [5.77, 3.36, 7.02], [3.52, 1.69, 0.19], [1.91, 4.18, 4.6], [7.23, 7.69, 3.62], [7.01, 1.26, 7.0], [5.36, 8.01, 5.94], [0.59, 9.82, 8.34], [9.69, 0.79, 4.01], [2.68, 5.69, 2.83], [3.43, 2.73, 6.88], [6.3, 9.78, 9.72], [8.55, 9.61, 8.65], [8.79, 6.39, 1.2], [6.92, 4.89, 4.24], [4.91, 10.29, 6.74], [7.07, 9.83, 1.67], [3.62, 10.13, 9.14], [10.43, 3.46, 3.74], [2.52, 7.48, 4.81], [8.92, 8.92, 0.31], [1.13, 9.91, 3.44], [10.18, 0.4, 6.5], [2.61, 5.35, 6.72], [1.6, 9.63, 0.2], [9.7, 8.31, 2.71], [2.99, 0.85, 2.75], [10.21, 3.57, 1.46], [2.77, 8.27, 7.25], [4.35, 4.01, 4.04], [4.41, 1.43, 4.86], [6.56, 1.26, 10.71], [8.92, 0.84, 1.08], [1.17, 1.31, 10.04], [3.94, 6.26, 0.32], [1.59, 7.87, 2.16], [0.05, 8.9, 5.43], [8.93, 1.33, 9.25], [4.79, 6.57, 3.75], [9.13, 2.63, 5.83], [2.87, 4.33, 9.1], [7.61, 6.8, 6.4], [0.75, 2.6, 7.28], [1.63, 7.33, 9.58], [7.81, 2.82, 2.62], [0.68, 5.6, 0.96], [0.2, 6.1, 3.78], [7.01, 0.75, 4.3], [1.46, 1.88, 4.76], [7.34, 6.79, 9.02]], "Ta": [[0.51, 8.0, 3.72], [0.77, 0.1, 4.98], [2.1, 0.56, 1.01], [4.12, 4.35, 7.56], [5.59, 6.43, 10.08], [8.25, 0.82, 5.61], [2.19, 8.97, 8.85], [5.0, 1.54, 6.72], [9.57, 1.93, 2.43], [0.92, 4.7, 2.64], [3.27, 5.66, 4.77], [9.79, 9.26, 7.23], [0.04, 3.48, 5.69], [9.43, 4.87, 0.24], [7.82, 8.09, 1.85], [4.87, 0.35, 10.24], [3.11, 2.48, 3.79], [8.64, 6.03, 7.85], [3.73, 9.04, 5.65], [6.16, 3.72, 2.87], [10.7, 2.01, 8.91], [8.01, 10.53, 10.43], [6.36, 6.56, 4.92]], "Y": [[0.17, 7.79, 0.51], [5.35, 0.16, 2.93], [6.47, 8.75, 7.72], [3.76, 7.62, 2.1], [6.99, 2.82, 8.91], [3.68, 4.02, 0.45], [1.14, 5.48, 8.41]]}}, "density": {"method": "The volume that VASP's r²SCAN+rVV10 gave after the learned potential's quench.", "known_error": "It was 4% from the measured density (root mean square) in 45 oxide glasses and dense films.", "g_per_cm3": 7.89}, "thermal_conductivity": {"method": "Calculated by the harmonic theory of Allen and Feldman, in r²SCAN+rVV10 without spin, by our plane-wave PAW DFT code. That relaxed the cell's atoms again at its volume, to 0.003 eV/Å, and found its force constants by perturbation theory, at 500 eV and Γ. They were interpolated to 4×4×4 wavevectors, with the long-ranged forces of the Born charges. A mode's diffusivity sums its couplings to the others by the heat flux, and we gave that sum's delta function a Gaussian's standard deviation of 1.1 meV, which is four spacings of the lower half of the modes. The modes have Bose–Einstein statistics, and the structure is frozen at every temperature. Anharmonicity, the long free paths of sound waves, any electrons' heat and a film's interfaces are left out.", "known_error": "It usually reads low, and it failed its check on films. For about 55 bulk oxide glasses at room temperature, it gave a median 0.8 of the measured value, and 0.65 to 1.1 for eight in ten. About a quarter of those were measured as diffusivities, which we multiplied by our own heat capacities. For 19 oxide and nitride films the median was 0.8 too, but that range was 0.5 to 1.6, and it predicted the changes between one laboratory's films no better than assuming none. In–Zn and In–Ga–Zn oxides read 0.45 to 0.75, and no oxide of Hf or Zr could be checked. Other temperatures are nearly unchecked, and the cold values can be much lower still, as Si₃N₄'s was at 100 K.", "at_300_k_w_per_m_k": 0.835, "along_x_y_and_z_at_300_k_w_per_m_k": [0.831, 0.842, 0.832], "by_temperature_w_per_m_k": {"100 K": 0.418, "150 K": 0.576, "200 K": 0.691, "250 K": 0.774, "300 K": 0.835, "400 K": 0.913, "500 K": 0.957, "600 K": 0.985}}, "dielectric_response": {"method": "Perturbation theory in r²SCAN+rVV10 by our DFT code, on a shifted 2×2×2 mesh, with the ions' part from the harmonic modes at Γ. One soft mode can dominate that part in a cell.", "known_error": "These weren't themselves checked against measurements. In 356 oxide cells both constants were a median 2% above those of a method in VASP, whose static constant erred by about 25% against measured oxides. That one was 1.6 to 1.8 times too high for five of nine films with much La or Zr, and only 0.4 to 0.6 of the four highest measured constants, those of Nb₂O₅, SrTa₂O₆, LaLuO₃ and a bismuth borate.", "electronic_dielectric_constant": 4.61, "static_dielectric_constant": 23.7, "mean_born_charges_e": {"O": -2.54, "Ta": 6.24, "Y": 4.19}}, "run_times": ["r²SCAN+rVV10 relaxation, perturbation theory with a field and Allen–Feldman sums in our DFT code (98 atoms): 460 s on 16 vCPUs (AMD EPYC)."]}